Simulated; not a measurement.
{"formula": "Y3SnN", "space_group": "Pm-3m", "property": "orbital make-up of the electronic states", "method": {"name": "r²SCAN, with Löwdin's projections of the states", "program": "our DFT code", "known_error": "In our tests on 61 crystals, our DFT code and VASP agreed within 0.05 eV on a centre and 1 point on a share nine times in ten, but another choice of orbitals often changes a share by 10 to 60% of itself, and typically moves a centre by 0.1 eV, or by 0.3 for an early metal's d and 0.7 for a metal's p."}, "notes": ["Our DFT code projects the states on free atoms' orbitals, made orthogonal by Löwdin's method, and our own script averages over energy, so counts and shares are approximate.", "A shell's centre is the mean energy of the middle 80% of its filled states, over all its element's atoms, and its marks are the means around their 10% and 90% points. Its count includes its share of the bonds, so a formally empty shell has one too.", "What a shell has below the lowest energy that is counted, as in the 2s bands of N, O and F, is left out, so its count can be short.", "Energies are from the Fermi level, and states are counted down to −12 eV, or −17 for Sn 5s. A shell may have gaps between its marks, so its centre is a mean and needn't be a level. Weight in a distant band can pull a mark far out, and the centre too.", "Densities of states are of both spins, and are converged to about 5%, except beside narrow peaks and in dips. Those at the Fermi level are averaged over about 0.1 eV, so beside a steep edge they take in its tail.", "The rest of the states lies in shells that aren't named, such as most elements' outer s, or in no orbital, as between the atoms. Most metals' empty p shells aren't projected on, so their neighbours' counts and shares take in part of that weight.", "The d shell of Y is wide enough to take in part of the neighbours' states, so its weight in the filled states and at the Fermi level can be too high.", "These states are calculated without spin–orbit coupling, which would split Sn 5p."], "structure": {"cell": {"a": 4.791}, "sites": [["Y", "3c", 0, 0.5, 0.5], ["Sn", "1a", 0, 0, 0], ["N", "1b", 0.5, 0.5, 0.5]], "relaxed_in": "r²SCAN", "starting_structure": "a calculated one from the Alexandria database"}, "values": {"filled_shells": {"Y 4d": {"electrons_per_atom": 2.0, "centre_eV": -2.61, "lower_mark_eV": -5.9, "upper_mark_eV": -0.3}, "Sn 5s": {"electrons_per_atom": 1.3, "centre_eV": -8.16, "lower_mark_eV": -8.6, "upper_mark_eV": -7.3}, "Sn 5p": {"electrons_per_atom": 3.1, "centre_eV": -2.82, "lower_mark_eV": -4.0, "upper_mark_eV": -2.2}, "N 2p": {"electrons_per_atom": 4.1, "centre_eV": -4.23, "lower_mark_eV": -5.3, "upper_mark_eV": -3.3}}, "states_at_the_fermi_level_per_eV_per_atom": 0.54, "mean_states_per_eV_per_atom_in_ranges_from_the_fermi_level": {"−1.5 to 0 eV": 0.27, "−0.3 to 0 eV": 0.53, "0 to 0.3 eV": 0.59, "0 to 1.5 eV": 0.97}, "shares_at_the_fermi_level_percent": {"Y 4d": 86, "Sn 5p": 6, "N 2p": 2, "Sn 5s": 1, "the rest": 5}, "states_at_the_fermi_level_per_eV_per_atom_of_its_element": {"Y 4d": 0.77, "Sn 5s": 0.019, "Sn 5p": 0.15, "N 2p": 0.06}}, "ground_state": {"method": "r²SCAN", "program": "our DFT code", "energy_above_hull_meV_per_atom": 44, "magnetic_order": "none"}, "notes_on_the_results": {"notes": ["Within 1.5 eV of the Fermi level the density of states, per eV and atom and averaged over about 0.1 eV, is highest (1.85) at +1.00 eV. It stays above half of that from +0.78 to +1.28 eV. Within 1.5 eV of the Fermi level it is lowest (0.017) at the lower end of that range."]}, "run_times": {"this_property": ["Our DFT code, r²SCAN single point with density of states (5 atoms, 8×8×8 k-mesh, 14×14×14 k-mesh for the density of states): 14 s on 4 vCPUs (AMD EPYC)."]}}